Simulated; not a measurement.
{"formula": "Sb2Se", "space_group": "P1", "property": "spin–orbit splittings at the band edges", "method": {"name": "r²SCAN with spin–orbit coupling", "program": "dft", "known_error": "In our tests on 11 semiconductors with no atom heavier than tellurium, r²SCAN's split-off energies were typically 5% under the measured ones (in Carrier and Wei, arXiv:cond-mat/0403409), while its gaps are usually too narrow, and its spin splittings have had only one test against measurement (Sakano et al., arXiv:1205.3005)."}, "notes": ["The bands, and so the gap, were made self-consistent with spin–orbit coupling, with no atom moved.", "Coordinates of k are in the reciprocal axes of the conventional cell.", "The remaining notes are on the crystal's structure and ground state.", "Without spin–orbit coupling, a narrow gap in r²SCAN+rVV10 of a compound of Sb, Te, Hg or Tl can be too wide as well as too narrow."], "caution": "The crystal's structure or ground state is in some doubt; see the notes after the results.", "structure": {"cell": {"a": 4.593, "b": 6.267, "c": 7.783, "alpha": 66.85, "beta": 88.97, "gamma": 68.53}, "sites": [["Sb", "1a", 0, 0, 0], ["Sb", "1a", 0.0513, 0.8876, 0.5707], ["Sb", "1a", 0.3702, 0.0735, 0.2515], ["Sb", "1a", 0.8495, 0.5962, 0.278], ["Se", "1a", 0.2242, 0.4416, 0.5849], ["Se", "1a", 0.4572, 0.7296, 0.8675]], "relaxed_in": "r²SCAN+rVV10", "starting_structure": "a calculated one from the Alexandria database"}, "values": {"r²SCAN_gap_without_the_coupling_eV": 0.55, "r²SCAN_gap_with_the_coupling_eV": 0.48, "valence_top_at": "near k = (−0.16, 0.33, 0.69)", "conduction_bottom_at": "near k = (0.48, −0.02, 0.04)", "valence_spin_splitting_meV": 140, "conduction_spin_splitting_meV": 25, "conduction_spin_splitting_coefficient_α_eV_Å": 0.58}, "ground_state": {"method": "r²SCAN+rVV10", "program": "dft", "energy_above_hull_meV_per_atom": 98, "magnetic_order": "none"}, "notes_on_the_results": {"notes": ["Without the coupling, neither edge is a threefold level that lies clear of the other bands, so no split-off energy is given.", "Spins at the valence edge: the band's two branches lie 135 meV apart, with their spins roughly along [3 −2 2]. The edge is a valley away from the k-points at which time reversal makes them meet, so it has no linear coefficient. Of such points the band comes nearest to the edge at the zone-boundary point k = (0, 0.5, 0.5), 116 meV lower, near which its branches part by 2αk, with α of 1.23 eV Å roughly along [3 −3 1], 0.15 roughly along [1 1 −3], and next to nothing at right angles to both.", "Spins at the conduction edge: the band's two branches lie 25 meV apart. The edge lies 0.053 Å⁻¹ from the zone-boundary point k = (0.5, 0, 0), where time reversal makes them meet, and 8.7 meV lower than the band there. Near that point they part by 2αk, with a linear coefficient α of 0.58 eV Å roughly along [3 −1 1], 0.52 roughly along [3 −2 −3], and 0.07 at right angles to both. The edge's offset is partly in a direction with less splitting, and parts the levels only as 0.025 Å⁻¹ would at the largest α. The spins turn the opposite way to k as k goes round the point, in Dresselhaus's pattern. Their component along any one axis makes up at most 55% of their squared length, with each direction of k weighted by its splitting squared. Rashba's pattern makes up 6% of the spins' squared length, with the same weights.", "The remaining notes are on the crystal's structure and ground state.", "Another structure of this formula, one built by analogy with a form of Sb₂Te, in space group P-3m1, lies 76 meV per atom below the crystal."]}, "run_times": {"this_property": ["r²SCAN single point, 2 runs (6 atoms): 15 s (60 k-points) and 45 s (240 k-points) on 4 vCPUs (Intel Xeon).", "r²SCAN single point with band energies (6 atoms, 120 k-points, bands at 359 k-points): 26 s on 16 vCPUs (Intel Xeon).", "r²SCAN single point with band energies (6 atoms, 120 k-points, bands at 53 k-points): 31 s on 4 vCPUs (Intel Xeon).", "r²SCAN+SOC single point with band energies (6 atoms, 90 k-points, with a search for the band edges over many further k-points): 49 s on 16 vCPUs (Intel Xeon).", "Together these used 26 vCPU-minutes."]}}